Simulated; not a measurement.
{"material": "a (110) superlattice of perovskite SrTiO₃ and SrHfO₃, with 1 and 3 planes of cations in turn, stress-free", "wanted": "its permittivity, soft modes and gap, as a capacitor's dielectric", "series": ["a (110) superlattice of perovskite SrTiO₃ and another oxide, with 1 and 3 planes of cations in turn, stress-free: that oxide changes", "a (110) superlattice of perovskite SrTiO₃ and SrHfO₃, stress-free: the number of planes of each changes", "a (hkl) superlattice of perovskite SrTiO₃ and SrHfO₃, with 1 and 3 planes of cations in turn, stress-free: the layers' plane changes"], "method": "Plane-wave PAW DFT in VASP 6.6.1 (a patched build, r10), at 0 K and without spin, in a neutral periodic cell, Sr₁₆Ti₄Hf₁₂O₄₈. It has a cutoff of 600 eV, mostly the GW potentials, a correction for Pulay stress, and 4 k-points, moved a quarter of a step off Γ. The learned potential PET-MAD searched for distortions from 34 shaken starts, and PBEsol relaxed its lowest 3 minima and went on from the lowest. Each functional relaxed the atoms and the lattice itself, and went on downhill wherever a vibration at Γ was unstable, alone or with a strain, whose stiffness was taken from the learned potential. So only distortions with this cell's period were tried. Force constants are by central differences: along all 237 directions in PBEsol, and along the soft and polar ones (34 in r²SCAN+rVV10 and 36 in the LDA) in the others, with PBEsol's between the rest. Optical permittivities and Born charges are by perturbation theory, which VASP doesn't have for meta-GGAs. So each permittivity that is labelled r²SCAN+rVV10 has that functional's structure and forces, but PBEsol's optical part and Born charges on that structure. For fields of 1 MV/cm, the atoms are relaxed at fixed strain under the field's forces on their zero-field Born charges, with the symmetry that the field leaves. Gaps are on a finer mesh through Γ. A hybrid's is for the r²SCAN+rVV10 structure, as PBEsol's gap there plus the hybrid's change from it on a coarse mesh. The dielectric-dependent hybrid is PBE0 with its share of exact exchange set to 1 over PBEsol's mean optical permittivity there.", "definitions": "Permittivities are relative and at fixed strain, for one domain with classical ions at 0 K, and have no part from moving walls, hopping defects or carriers. a, b and c are the conventional axes of the ideal perovskite structure, as this cell deforms them. Where it shears them, values along a, b and c are along the three perpendicular directions that lie nearest to them. A mean is a third of the trace. A numerical range is for every force constant being 0.1 eV/Å² stiffer or softer, and a permittivity is given as over a value where a direction that carries a dipole is too flat to resolve. The permittivity between two fields is the change in electric displacement over the change in field, each applied to the relaxed cell. An axis's soft mode is the lowest transverse vibration that gives at least a tenth of the ions' permittivity along it, or else the one that gives most. Where several give about a tenth, a slight change in the forces can change which that is. A negative frequency is an imaginary one. A polar distortion is one that allows a polarisation which the ions on their ideal sites wouldn't, and may be only a dopant's off-centring. Shifts are from the nearest ideal sites, less the anions' mean shift. Their polarisation has no part from the electrons, and includes that of the atoms that move around a dopant or vacancy, which isn't ferroelectricity. Space groups hold within 0.012 Å, and coordinations are Hoppe's effective ones. A cell's framework is the bonds of the cations on Ti's sites, up to 1.3 times each one's mean length. The cell counts as its phase while it keeps most of the ideal framework's bonds, gains few others, and keeps roughly its shape, so it may be tilted, distorted, or rebuilt around a dopant.", "known_errors": ["Against measurements, where the first method is judged by marks that were set beforehand. In these checks alone, a cell with any polar distortion counts as having a 1/ε of 0, since none of the measured crystals is ferroelectric.", "1/ε of zirconates, hafnates, scandates and like perovskites at room temperature, in r²SCAN+rVV10, PBEsol and the LDA: 22 values are off by a mean 10%, 13% and 11%, or with signs −2.5%, −8% and −2.3% (mark 20%). That passes.", "1/ε between undoped oxides or their axes, in r²SCAN+rVV10, PBEsol and the LDA: 20 changes are off by 23%, 24% and 26% of their mean size (mark 50%); the sign is right in 20, 20 and 20 of 20 (mark 80%). That passes. Scored again afterwards, with each polar cell's own permittivity: 20 changes are off by 24%, 26% and 26% of their mean size; the sign is right in 20, 19 and 20 of 20.", "The permittivity in a field has no check against measurements for such oxides.", "Undoped oxides' soft modes at room temperature, in r²SCAN+rVV10, PBEsol and the LDA: 11 values are off by a mean 17%, 27% and 15%, or with signs −14%, −27% and −9% (mark 15%). That misses.", "Undoped oxides' lattice constants at room temperature, in r²SCAN+rVV10, PBEsol and the LDA: 12 values are off by a mean 0.2%, 0.3% and 1.2%, or with signs −0.2%, −0.3% and −1.2% (mark 0.5%). That passes.", "Undoped oxides' optical permittivity, which for the first method is PBEsol's on its structure, in r²SCAN+rVV10, PBEsol and the LDA: 7 values are off by a mean 15%, 16% and 15%, or with signs 15%, 16% and 15% (mark 10%). That misses.", "Undoped oxides' gaps, mostly optical ones, in HSE06, the dielectric-dependent hybrid, r²SCAN+rVV10, PBEsol and the LDA: 18 values are off by a mean 8%, 6%, 29%, 42% and 40%, or with signs −2.6%, 3.0%, −29%, −42% and −40% (mark 10%); 11 changes are off by 38%, 20%, 38%, 48% and 43% of their mean size (mark 50%); the sign is right in 10, 11, 10, 9 and 10 of 11 (mark 80%). That passes.", "No superlattice has a check against measurements.", "Undoped SrTiO₃ is slightly ferroelectric here in r²SCAN+rVV10 and PBEsol, but not in the LDA, so a change that undoes this can raise its permittivity. The real crystal isn't polar even when cold, because of its ions' quantum motion, which is left out here.", "A ferroelectric cell's permittivity is that of one frozen domain. So a dopant or strain that makes it more polar can lower it here, and yet raise it at room temperature, by bringing the Curie point nearer. No such permittivity has a check against measurements.", "A finer k-mesh moved a soft mode's force constant by up to 0.1 eV/Å² in rutile, anatase and SrTiO₃, which is about 3% of a permittivity of 100, and 30% of one of 1,000. Equivalent axes can differ by as much. Four cases were repeated whole on finer meshes, which moved their gaps by under 1%.", "In the first 63 repeats in Quantum ESPRESSO, with other potentials, PBEsol's 1/ε differed by a median 3%. Soft crystals differed more: KTaO₃'s permittivity was about 330 here and 2,500 there, and BaO's 109 and 75.", "The learned potential slightly favours polar forms. Of the first 135 cells that were searched again from another seed, two ended lower, by 1 and 4 meV per formula unit. "], "doubts": ["Some of these results are doubtful; see the notes after them."], "static_permittivity_normal_to_the_layers": {"r²SCAN+rVV10": 37.3, "PBEsol": 40.7, "LDA": 37.1}, "static_permittivity_along_a_b_c": {"r²SCAN+rVV10": [35.1, 35.0, 26.6], "PBEsol": [38.4, 38.2, 28.8], "LDA": [35.4, 34.9, 27.7]}, "mean_static_permittivity": {"r²SCAN+rVV10": 32.2, "PBEsol": 35.1, "LDA": 32.6}, "principal_static_permittivities": {"r²SCAN+rVV10": [26.6, 32.8, 37.3], "PBEsol": [28.8, 35.9, 40.7], "LDA": [27.7, 33.1, 37.1]}, "optical_permittivity_along_a_b_c": {"PBEsol on the r²SCAN+rVV10 structure": [4.75, 4.75, 4.6], "PBEsol": [4.75, 4.75, 4.6], "LDA": [4.78, 4.78, 4.64]}, "normal to the layers": {"static_permittivity's_numerical_range": {"r²SCAN+rVV10": [36.3, 38.4], "PBEsol": [39.5, 42.1], "LDA": [36.1, 38.1]}, "permittivity_between_fields_of_±1_MV_per_cm": {"r²SCAN+rVV10": 37.2, "PBEsol": 40.6, "LDA": 37.1}, "polarisation_gained_in_each_field_uC_per_cm2": {"r²SCAN+rVV10": [3.21, 3.21], "PBEsol": [3.51, 3.51], "LDA": [3.19, 3.19]}, "energy_stored_in_each_field_J_per_cm3": {"r²SCAN+rVV10": [1.6, 1.6], "PBEsol": [1.75, 1.75], "LDA": [1.59, 1.59]}}, "soft_mode_along_a_b_c_per_cm": {"r²SCAN+rVV10": [207, 199, 135], "PBEsol": [174, 190, 129], "LDA": [182, 195, 166]}, "its_share_of_the_ions'_permittivity": {"r²SCAN+rVV10": [0.29, 0.13, 0.14], "PBEsol": [0.1, 0.25, 0.14], "LDA": [0.13, 0.24, 0.27]}, "the_cell's_lowest_and_highest_optical_vibration_per_cm": {"PBEsol": [68, 818]}, "gap_eV": {"r²SCAN+rVV10": 3.68, "PBEsol": 3.25, "LDA": 3.26, "HSE06": 4.89, "dielectric-dependent hybrid": 5.29}, "dielectric-dependent_hybrid's_share_of_exact_exchange": 0.213, "space_group": {"r²SCAN+rVV10": "P2_1, with a polar distortion", "PBEsol": "P2_1, with a polar distortion", "LDA": "P2_1, with a polar distortion"}, "a_b_c_A": {"r²SCAN+rVV10": [4.029, 4.028, 4.059], "PBEsol": [4.024, 4.024, 4.056], "LDA": [3.99, 3.99, 4.017]}, "angles_deg": {"r²SCAN+rVV10": [90.0, 90.0, 89.9], "PBEsol": [90.0, 90.0, 89.8], "LDA": [90.0, 90.0, 89.8]}, "volume_per_formula_unit_A3": {"r²SCAN+rVV10": 65.88, "PBEsol": 65.67, "LDA": 63.93}, "mean_polar_shift_of_Ti_along_a_b_c_A": {"r²SCAN+rVV10": [0.0, 0.0, 0.16], "PBEsol": [0.0, 0.0, 0.166], "LDA": [0.0, 0.0, 0.153]}, "polarisation_of_the_ions'_shifts_by_formal_charges_uC_per_cm2": {"r²SCAN+rVV10": 7.0, "PBEsol": 7.4, "LDA": 6.9}, "mean_angle_at_the_anions_that_join_octahedra_deg": {"r²SCAN+rVV10": 159.9, "PBEsol": 158.8, "LDA": 158.0}, "what_explains_them_in_r²SCAN+rVV10": {"by_element": {"Sr": {"mean_bond_A": 2.703, "shortest_bond_A": 2.506, "coordination": 8.9, "largest_shift_A": 0.24, "mean_PBEsol_born_charge_along_a_b_c_e": [2.53, 2.52, 2.5]}, "Ti": {"mean_bond_A": 1.943, "shortest_bond_A": 1.829, "coordination": 5.3, "largest_shift_A": 0.16, "mean_PBEsol_born_charge_along_a_b_c_e": [5.82, 5.85, 5.29]}, "Hf": {"mean_bond_A": 2.071, "shortest_bond_A": 2.057, "coordination": 6.0, "largest_shift_A": 0.05, "mean_PBEsol_born_charge_along_a_b_c_e": [5.99, 5.97, 5.73]}, "O": {"largest_shift_A": 0.43, "mean_PBEsol_born_charge_along_a_b_c_e": [-2.82, -2.82, -2.71]}}, "framework's_bonds": {"ideal": 96, "lost": 0, "new": 0}, "valence_edge": {"over_the_mean_potential_at_the_oxygen_cores_eV": 121.69, "elements'_shares": {"O": 0.95}}, "conduction_edge": {"over_the_mean_potential_at_the_oxygen_cores_eV": 125.37, "elements'_shares": {"Ti": 0.74, "Hf": 0.16, "O": 0.06}}}, "changes": {"from": "perovskite SrTiO₃, stress-free", "1000 over the mean static permittivity": {"r²SCAN+rVV10": 29.5, "PBEsol": 25.4, "LDA": 29.1, "methods_agree_on_the_sign": "yes"}, "the gap, in eV": {"r²SCAN+rVV10": 1.3, "PBEsol": 1.13, "LDA": 1.28, "HSE06": 1.4, "dielectric-dependent hybrid": 1.87, "methods_agree_on_the_sign": "yes"}}, "r²SCAN+rVV10_structure": {"cell_A": [[0.0, 0.0, 8.118], [8.063, 8.061, 0.0], [-8.054, 8.052, 0.0]], "fractional_positions": {"Sr": "0.0045 0.0062 0.4979; 0.5045 0.9938 0.5021; 0.0023 0.2507 0.7523; 0.5029 0.2298 0.7476; 0.0045 0.0062 0.9979; 0.5045 0.9938 0.0021; 0.0023 0.2507 0.2523; 0.5029 0.2298 0.2476; 0.9996 0.5135 0.4958; 0.4996 0.4865 0.5042; 0.0029 0.7702 0.7524; 0.5023 0.7493 0.7477; 0.9996 0.5135 0.9958; 0.4996 0.4865 0.0042; 0.0029 0.7702 0.2524; 0.5023 0.7493 0.2477", "Ti": "0.2674 0.9993 0.7524; 0.7674 0.0007 0.7476; 0.2674 0.9993 0.2524; 0.7674 0.0007 0.2476", "Hf": "0.2500 0.2458 0.5009; 0.7498 0.2466 0.5007; 0.2501 0.4997 0.7502; 0.7501 0.5003 0.7498; 0.2500 0.2458 0.0009; 0.7498 0.2466 0.0007; 0.2501 0.4997 0.2502; 0.7501 0.5003 0.2498; 0.2498 0.7534 0.4993; 0.7500 0.7542 0.4991; 0.2498 0.7534 0.9993; 0.7500 0.7542 0.9991", "O": "0.9899 0.9998 0.7223; 0.4899 0.0002 0.7777; 0.2200 0.1315 0.8593; 0.7737 0.1327 0.8585; 0.9899 0.9998 0.2223; 0.4899 0.0002 0.2777; 0.9991 0.2371 0.5314; 0.2779 0.1064 0.6177; 0.2200 0.1315 0.3593; 0.4992 0.2468 0.4678; 0.7160 0.1082 0.6183; 0.7737 0.1327 0.3585; 0.9999 0.4891 0.7144; 0.2147 0.3879 0.8916; 0.2897 0.3576 0.6404; 0.4999 0.5109 0.7856; 0.7837 0.3884 0.8912; 0.7092 0.3591 0.6392; 0.2092 0.6409 0.8608; 0.7897 0.6424 0.8596; 0.9991 0.2371 0.0314; 0.2779 0.1064 0.1177; 0.4992 0.2468 0.9678; 0.7160 0.1082 0.1183; 0.9999 0.4891 0.2144; 0.2147 0.3879 0.3916; 0.2897 0.3576 0.1404; 0.4999 0.5109 0.2856; 0.7837 0.3884 0.3912; 0.7092 0.3591 0.1392; 0.9992 0.7532 0.5322; 0.2837 0.6116 0.6088; 0.2092 0.6409 0.3608; 0.4991 0.7629 0.4686; 0.7147 0.6121 0.6084; 0.7897 0.6424 0.3596; 0.2160 0.8918 0.8817; 0.2737 0.8673 0.6415; 0.7779 0.8936 0.8823; 0.7200 0.8685 0.6407; 0.9992 0.7532 0.0322; 0.2837 0.6116 0.1088; 0.4991 0.7629 0.9686; 0.7147 0.6121 0.1084; 0.2160 0.8918 0.3817; 0.2737 0.8673 0.1415; 0.7779 0.8936 0.3823; 0.7200 0.8685 0.1407"}}, "notes_on_the_results": {"doubts": ["In r²SCAN+rVV10, PBEsol and the LDA the cell is polar, so its permittivity may be a frozen ferroelectric's, and far from that at room temperature."]}, "run_times": ["a search with the learned potential PET-MAD, 3 runs (20 to 80 atoms): 61 to 641 s each on 16 vCPUs (AMD EPYC).", "PBEsol relaxation in VASP, 6 runs (80 atoms): 976 to 2,347 s each on 32 vCPUs (AMD EPYC).", "PBEsol forces on displaced atoms in VASP, 16 runs (80 atoms): 2,244 to 4,661 s each on 32 vCPUs (AMD EPYC, Intel Xeon).", "r²SCAN+rVV10 relaxation in VASP, 2 runs (80 atoms): 1,781 to 2,458 s each on 32 vCPUs (AMD EPYC, Intel Xeon).", "PBEsol permittivity and Born charges by perturbation theory in VASP, 2 runs (80 atoms): 12,061 to 23,225 s each on 32 vCPUs (AMD EPYC, Intel Xeon).", "r²SCAN+rVV10 forces on displaced atoms in VASP, 14 runs (80 atoms): 1,276 to 3,655 s each on 32 vCPUs (AMD EPYC, Intel Xeon).", "perturbation theory in VASP, with no result as it ran out of memory: 3,615 s on 32 vCPUs (Intel Xeon).", "r²SCAN+rVV10 relaxation under constant forces in VASP (80 atoms): 4,135 s on 32 vCPUs (AMD EPYC).", "r²SCAN+rVV10 levels on a fine mesh in VASP (80 atoms): 1,638 s on 32 vCPUs (AMD EPYC).", "PBEsol relaxation under constant forces in VASP (80 atoms): 1,390 s on 32 vCPUs (AMD EPYC).", "PBEsol levels on a fine mesh in VASP, 2 runs (80 atoms): 1,324 to 1,589 s each on 32 vCPUs (AMD EPYC).", "LDA relaxation in VASP (80 atoms): 1,615 s on 32 vCPUs (AMD EPYC).", "LDA forces on displaced atoms in VASP, 5 runs (80 atoms): 717 to 3,244 s each on 32 vCPUs (AMD EPYC, Intel Xeon).", "LDA permittivity and Born charges by perturbation theory in VASP (80 atoms): 6,340 s on 32 vCPUs (AMD EPYC).", "LDA relaxation under constant forces in VASP (80 atoms): 901 s on 32 vCPUs (AMD EPYC).", "LDA levels on a fine mesh in VASP (80 atoms): 1,578 s on 32 vCPUs (AMD EPYC).", "HSE06 single point in VASP, 3 runs (20 to 80 atoms): 371 to 1,829 s each on 32 vCPUs (AMD EPYC).", "dielectric-dependent hybrid single point in VASP (80 atoms): 2,912 s on 32 vCPUs (Intel Xeon).", "PBEsol relaxation in VASP, 4 runs (20 atoms): 121 to 316 s each on 16 vCPUs (AMD EPYC, Intel Xeon).", "PBEsol forces on displaced atoms in VASP, 4 runs (20 atoms): 451 to 1,289 s each on 16 vCPUs (AMD EPYC, Intel Xeon).", "r²SCAN+rVV10 relaxation in VASP, 3 runs (20 atoms): 293 to 1,237 s each on 16 vCPUs (AMD EPYC).", "PBEsol permittivity and Born charges by perturbation theory in VASP, 2 runs (20 atoms): 544 to 1,308 s each on 16 vCPUs (AMD EPYC).", "r²SCAN+rVV10 forces on displaced atoms in VASP, 5 runs (20 atoms): 593 to 840 s each on 16 vCPUs (AMD EPYC).", "LDA relaxation in VASP, 2 runs (20 atoms): 301 to 856 s each on 16 vCPUs (AMD EPYC).", "LDA forces on displaced atoms in VASP, 5 runs (20 atoms): 120 to 584 s each on 16 vCPUs (AMD EPYC).", "PBEsol levels on a fine mesh in VASP, 2 runs (20 atoms): 176 to 229 s each on 16 vCPUs (AMD EPYC)."]}